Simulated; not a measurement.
{"formula": "LiPaAsO", "space_group": "P4/nmm", "property": "orbital make-up of the electronic states", "method": {"name": "r²SCAN, with Löwdin's projections of the states", "program": "our DFT code", "known_error": "In our tests on 61 crystals, our DFT code and VASP agreed within 0.05 eV on a centre and 1 point on a share nine times in ten, but another choice of orbitals often changes a share by 10 to 60% of itself, and typically moves a centre by 0.1 eV, or by 0.3 for an early metal's d and 0.7 for a metal's p."}, "notes": ["Our DFT code projects the states on free atoms' orbitals, made orthogonal by Löwdin's method, and our own script averages over energy, so counts and shares are approximate.", "A shell's centre is the mean energy of the middle 80% of its filled states, over all its element's atoms, and its marks are the means around their 10% and 90% points. Its count includes its share of the bonds, so a formally empty shell has one too.", "What a shell has below the lowest energy that is counted, as in the 2s bands of N, O and F, is left out, so its count can be short.", "Energies are from the Fermi level, and states are counted down to −12 eV, or −17 for As 4s. A shell may have gaps between its marks, so its centre is a mean and needn't be a level. Weight in a distant band can pull a mark far out, and the centre too.", "In reality the 5f states of Pa are much changed by spin–orbit coupling and by correlation, which are left out, so their figures are only a rough guide.", "Densities of states are of both spins, and are converged to about 5%, except beside narrow peaks and in dips. Those at the Fermi level are averaged over about 0.1 eV, so beside a steep edge they take in its tail.", "The rest of the states lies in shells that aren't named, such as most elements' outer s, or in no orbital, as between the atoms. Most metals' empty p shells aren't projected on, so their neighbours' counts and shares take in part of that weight.", "The d shell of Pa is wide enough to take in part of the neighbours' states, so its weight in the filled states and at the Fermi level can be too high.", "The remaining notes are on the crystal's structure and ground state.", "Few compounds of Pa have been made, so a missing competing phase is likelier than usual.", "A partly filled 5f shell has several states in r²SCAN, and a calculation can end in one that is up to 0.1 eV per atom above the lowest, with another gap and another ranking of the magnetic orders. In our tests, r²SCAN's volumes for metals with moments on uranium, plutonium or americium ran from 6% too small to 15% too large.", "The ground state's moments on protactinium are the spins alone, without the orbital moments that spin–orbit coupling brings. The real moments on protactinium, and their order, may be quite different, and in many such metals they vanish.", "DFT can miss strong correlation in the 5f bands of protactinium, so the real states at the Fermi level may be quite different.", "r²SCAN can give a metal moments that are too large, or that the real one lacks, and can choose the wrong order."], "structure": {"origin_choice": 2, "cell": {"a": 3.869, "c": 8.92}, "sites": [["Li", "2a", 0.75, 0.25, 0], ["Pa", "2c", 0.25, 0.25, 0.35], ["As", "2c", 0.25, 0.25, 0.8092], ["O", "2b", 0.75, 0.25, 0.5]], "relaxed_in": "r²SCAN", "starting_structure": "a calculated one from the Alexandria database"}, "values": {"filled_shells": {"Pa 6d": {"electrons_per_atom": 2.0, "centre_eV": -5.3, "lower_mark_eV": -9.8, "upper_mark_eV": -1.7}, "Pa 5f": {"electrons_per_atom": 1.8, "centre_eV": -1.93, "lower_mark_eV": -6.4, "upper_mark_eV": -0.2}, "As 4s": {"electrons_per_atom": 1.5, "centre_eV": -10.99, "lower_mark_eV": -11.3, "upper_mark_eV": -9.7}, "As 4p": {"electrons_per_atom": 4.0, "centre_eV": -2.81, "lower_mark_eV": -4.0, "upper_mark_eV": -1.8}, "O 2p": {"electrons_per_atom": 4.6, "centre_eV": -6.43, "lower_mark_eV": -7.3, "upper_mark_eV": -4.9}}, "states_at_the_fermi_level_per_eV_per_atom": 0.3, "mean_states_per_eV_per_atom_in_ranges_from_the_fermi_level": {"−1.5 to 0 eV": 0.19, "−0.3 to 0 eV": 0.52, "0 to 0.3 eV": 0.77, "0 to 1.5 eV": 1.79}, "shares_at_the_fermi_level_percent": {"Pa 5f": 83, "Pa 6d": 9, "As 4p": 5, "O 2p": 1, "the rest": 2}, "states_at_the_fermi_level_per_eV_per_atom_of_its_element": {"Pa 6d": 0.11, "Pa 5f": 1.01, "As 4s": 0.002, "As 4p": 0.055, "O 2p": 0.009}}, "ground_state": {"method": "r²SCAN", "program": "our DFT code", "energy_above_hull_meV_per_atom": 0, "magnetic_order": "ferromagnetic"}, "notes_on_the_results": {"notes": ["Within 1.5 eV of the Fermi level the density of states, per eV and atom and averaged over about 0.1 eV, is highest (3.08) at +1.20 eV. It stays above half of that from +0.53 to +1.48 eV. Within 1.5 eV of the Fermi level it is lowest (0.008) at −0.90 eV.", "The remaining notes are on the crystal's structure and ground state.", "Spin–orbit coupling takes the ground state's density of states at the Fermi level from 0.30 to 0.39 per eV per atom."]}, "run_times": {"this_property": ["Our DFT code, r²SCAN single point with density of states (8 atoms, 324 k-points, 2,312-point k-mesh for the density of states, spin-polarised): 36 s on 16 vCPUs (Intel Xeon)."]}}